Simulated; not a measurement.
{"series": "Wet etching by HF, with 6 further water molecules: MH–H with two M′H₃ groups", "what_changes": "the elements M and M′", "about": "These values are gathered from the members' own records, and the series may have further members that aren't given here. A pair of members is compared in the methods that have both. The methods disagree on it if two put it in opposite orders, each by more than any stated margin, and it's otherwise too close to tell if one is within that margin. Signs are counted likewise. A percentage is null where the mean size is within the margin. Agreement between methods doesn't show that they're right.", "quantities": [{"quantity": "the free-energy barrier at 25 °C, in kJ/mol, as the largest rise from the separate reactants, their complex or an intermediate", "methods_and_checks": ["Each cluster is a free molecule, whose name gives the bond that breaks after a dash, or as atoms 1 and 2 of its SMILES, and one step's rate isn't a film's etch rate. The functionals' values are def2-TZVPD single points by PySCF 2.15.1, in SMD water unless another continuum is named, on B3LYP-D4's structures, which a learned potential proposed, and with B3LYP-D4's vibrations. Any CCSD(T) is Psi4 1.11's DLPNO, with MP2's correction to the basis limit and ωB97M-V's solvation. The separate reactants are the cluster alone, and the etchant with its waters, each at 1 mol/L but for water, which is pure. Every method's barrier is along the path whose top is the lowest found by ωB97M-V, though it may start from a minimum beside that path, and every method's highest free energy is on that same path, which needn't be the lowest by the other methods. These calculations missed their check against measurements. ωB97M-V's barriers are 13 kJ/mol (17%) off on average for molecules in water, and order 49 of 53 clearly different pairs rightly, but its differences are about as far off as the measured ones are large. Against films' etch rates it's 27 kJ/mol (30%) off for Si, Ge and their compounds, and 44 (54%) too low for metals' oxides. It orders only 24 of 35 clear pairs of films rightly, and wrongly makes nitride faster than silica in dilute HF, and Ge slower than Si in H₂O₂."], "members": [{"member": "SiH(SiH₃)₂–H", "note": "Associative.", "ωB97M-V": 83.9, "PBE0-D3(BJ)": 80.2, "r²SCAN-D4": 77.0, "LC-ωPBE-D3(BJ)": 87.0, "ωB97M-V in C-PCM": 92.2}, {"member": "GeH(GeH₃)₂–H", "note": "Direct.", "ωB97M-V": 136.9, "PBE0-D3(BJ)": 134.3, "r²SCAN-D4": 122.9, "LC-ωPBE-D3(BJ)": 141.2, "ωB97M-V in C-PCM": 152.3}], "agreement": {"margin": 4.0, "all methods": {"on_each_member's_sign": {"agree": 2, "disagree": 0}, "on_each_pair's_order": {"agree": 1, "disagree": 0}}, "PBE0-D3(BJ) against ωB97M-V": {"on_each_member's_sign": {"agree": 2, "disagree": 0}, "on_each_pair's_order": {"agree": 1, "disagree": 0}, "mean_difference": -3.15, "mean_absolute_difference_as_percent_of_the_mean_size": 2.9, "mean_absolute_difference_in_changes_between_members_as_percent_of_their_mean_size": 2.1}, "r²SCAN-D4 against ωB97M-V": {"on_each_member's_sign": {"agree": 2, "disagree": 0}, "on_each_pair's_order": {"agree": 1, "disagree": 0}, "mean_difference": -10.5, "mean_absolute_difference_as_percent_of_the_mean_size": 9.5, "mean_absolute_difference_in_changes_between_members_as_percent_of_their_mean_size": 13.4}, "LC-ωPBE-D3(BJ) against ωB97M-V": {"on_each_member's_sign": {"agree": 2, "disagree": 0}, "on_each_pair's_order": {"agree": 1, "disagree": 0}, "mean_difference": 3.7, "mean_absolute_difference_as_percent_of_the_mean_size": 3.4, "mean_absolute_difference_in_changes_between_members_as_percent_of_their_mean_size": 2.3}, "ωB97M-V in C-PCM against ωB97M-V": {"on_each_member's_sign": {"agree": 2, "disagree": 0}, "on_each_pair's_order": {"agree": 1, "disagree": 0}, "mean_difference": 11.9, "mean_absolute_difference_as_percent_of_the_mean_size": 10.7, "mean_absolute_difference_in_changes_between_members_as_percent_of_their_mean_size": 13.4}}}, {"quantity": "the path's highest free energy above the separate reactants at 25 °C, in kJ/mol", "methods_and_checks": ["Each cluster is a free molecule, whose name gives the bond that breaks after a dash, or as atoms 1 and 2 of its SMILES, and one step's rate isn't a film's etch rate. The functionals' values are def2-TZVPD single points by PySCF 2.15.1, in SMD water unless another continuum is named, on B3LYP-D4's structures, which a learned potential proposed, and with B3LYP-D4's vibrations. Any CCSD(T) is Psi4 1.11's DLPNO, with MP2's correction to the basis limit and ωB97M-V's solvation. The separate reactants are the cluster alone, and the etchant with its waters, each at 1 mol/L but for water, which is pure. Every method's barrier is along the path whose top is the lowest found by ωB97M-V, though it may start from a minimum beside that path, and every method's highest free energy is on that same path, which needn't be the lowest by the other methods. These calculations missed their check against measurements. ωB97M-V's barriers are 13 kJ/mol (17%) off on average for molecules in water, and order 49 of 53 clearly different pairs rightly, but its differences are about as far off as the measured ones are large. Against films' etch rates it's 27 kJ/mol (30%) off for Si, Ge and their compounds, and 44 (54%) too low for metals' oxides. It orders only 24 of 35 clear pairs of films rightly, and wrongly makes nitride faster than silica in dilute HF, and Ge slower than Si in H₂O₂."], "members": [{"member": "SiH(SiH₃)₂–H", "ωB97M-V": 83.9, "PBE0-D3(BJ)": 80.2, "r²SCAN-D4": 77.0, "LC-ωPBE-D3(BJ)": 87.0, "ωB97M-V in C-PCM": 92.2}, {"member": "GeH(GeH₃)₂–H", "ωB97M-V": 136.9, "PBE0-D3(BJ)": 134.3, "r²SCAN-D4": 122.9, "LC-ωPBE-D3(BJ)": 141.2, "ωB97M-V in C-PCM": 152.3}], "agreement": {"margin": 4.0, "all methods": {"on_each_member's_sign": {"agree": 2, "disagree": 0}, "on_each_pair's_order": {"agree": 1, "disagree": 0}}, "PBE0-D3(BJ) against ωB97M-V": {"on_each_member's_sign": {"agree": 2, "disagree": 0}, "on_each_pair's_order": {"agree": 1, "disagree": 0}, "mean_difference": -3.15, "mean_absolute_difference_as_percent_of_the_mean_size": 2.9, "mean_absolute_difference_in_changes_between_members_as_percent_of_their_mean_size": 2.1}, "r²SCAN-D4 against ωB97M-V": {"on_each_member's_sign": {"agree": 2, "disagree": 0}, "on_each_pair's_order": {"agree": 1, "disagree": 0}, "mean_difference": -10.5, "mean_absolute_difference_as_percent_of_the_mean_size": 9.5, "mean_absolute_difference_in_changes_between_members_as_percent_of_their_mean_size": 13.4}, "LC-ωPBE-D3(BJ) against ωB97M-V": {"on_each_member's_sign": {"agree": 2, "disagree": 0}, "on_each_pair's_order": {"agree": 1, "disagree": 0}, "mean_difference": 3.7, "mean_absolute_difference_as_percent_of_the_mean_size": 3.4, "mean_absolute_difference_in_changes_between_members_as_percent_of_their_mean_size": 2.3}, "ωB97M-V in C-PCM against ωB97M-V": {"on_each_member's_sign": {"agree": 2, "disagree": 0}, "on_each_pair's_order": {"agree": 1, "disagree": 0}, "mean_difference": 11.9, "mean_absolute_difference_as_percent_of_the_mean_size": 10.7, "mean_absolute_difference_in_changes_between_members_as_percent_of_their_mean_size": 13.4}}}, {"quantity": "the free energy of the whole reaction with the neutral reagent, between separate molecules with no explicit water at 25 °C, in kJ/mol", "methods_and_checks": ["Each cluster is a free molecule, whose name gives the bond that breaks after a dash, or as atoms 1 and 2 of its SMILES, and one step's rate isn't a film's etch rate. The functionals' values are def2-TZVPD single points by PySCF 2.15.1, in SMD water unless another continuum is named, on B3LYP-D4's structures, which a learned potential proposed, and with B3LYP-D4's vibrations. Any CCSD(T) is Psi4 1.11's DLPNO, with MP2's correction to the basis limit and ωB97M-V's solvation. The separate reactants are the cluster alone, and the etchant with its waters, each at 1 mol/L but for water, which is pure.", "Against eight measured equilibria, ωB97M-V's net reactions are 28 kJ/mol (109%) too favourable for the four in which HF replaces a borate's OH, and 6 (47%) off on average for the rest.", "Against the NBS tables (Wagman et al., J. Phys. Chem. Ref. Data 11, Suppl. 2, 1982), ωB97M-V in SMD hydrates a lone HF 14 kJ/mol (43%) too weakly, and a water 4 kJ/mol (16%) too strongly, which by itself makes the side with HF too high."], "members": [{"member": "SiH(SiH₃)₂–H", "ωB97M-V": -73.3, "PBE0-D3(BJ)": -63.7, "r²SCAN-D4": -78.0, "LC-ωPBE-D3(BJ)": -67.9, "CCSD(T)": -70.8, "ωB97M-V in C-PCM": -77.9}, {"member": "GeH(GeH₃)₂–H", "ωB97M-V": -27.2, "PBE0-D3(BJ)": -18.7, "r²SCAN-D4": -31.8, "LC-ωPBE-D3(BJ)": -21.8, "CCSD(T)": -19.0, "ωB97M-V in C-PCM": -24.4}], "agreement": {"margin": 4.0, "all methods": {"on_each_member's_sign": {"agree": 2, "disagree": 0}, "on_each_pair's_order": {"agree": 1, "disagree": 0}}, "PBE0-D3(BJ) against ωB97M-V": {"on_each_member's_sign": {"agree": 2, "disagree": 0}, "on_each_pair's_order": {"agree": 1, "disagree": 0}, "mean_difference": 9.05, "mean_absolute_difference_as_percent_of_the_mean_size": 18.0, "mean_absolute_difference_in_changes_between_members_as_percent_of_their_mean_size": 2.4}, "r²SCAN-D4 against ωB97M-V": {"on_each_member's_sign": {"agree": 2, "disagree": 0}, "on_each_pair's_order": {"agree": 1, "disagree": 0}, "mean_difference": -4.65, "mean_absolute_difference_as_percent_of_the_mean_size": 9.3, "mean_absolute_difference_in_changes_between_members_as_percent_of_their_mean_size": 0.2}, "LC-ωPBE-D3(BJ) against ωB97M-V": {"on_each_member's_sign": {"agree": 2, "disagree": 0}, "on_each_pair's_order": {"agree": 1, "disagree": 0}, "mean_difference": 5.4, "mean_absolute_difference_as_percent_of_the_mean_size": 10.7, "mean_absolute_difference_in_changes_between_members_as_percent_of_their_mean_size": 0.0}, "CCSD(T) against ωB97M-V": {"on_each_member's_sign": {"agree": 2, "disagree": 0}, "on_each_pair's_order": {"agree": 1, "disagree": 0}, "mean_difference": 5.35, "mean_absolute_difference_as_percent_of_the_mean_size": 10.6, "mean_absolute_difference_in_changes_between_members_as_percent_of_their_mean_size": 12.4}, "ωB97M-V in C-PCM against ωB97M-V": {"on_each_member's_sign": {"agree": 2, "disagree": 0}, "on_each_pair's_order": {"agree": 1, "disagree": 0}, "mean_difference": -0.9, "mean_absolute_difference_as_percent_of_the_mean_size": 7.4, "mean_absolute_difference_in_changes_between_members_as_percent_of_their_mean_size": 16.1}}}]}